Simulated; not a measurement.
{"formula": "K3CeP2S8", "space_group": "P2_1/c", "property": "refractive index and optical absorption", "method": {"name": "r²SCAN+rVV10 by independent particles, moved to HSE06's gap, without excitons, local fields, phonons or spin–orbit coupling", "program": "dft", "known_error": "We have no test on magnets, and in our tests on 54 other crystals with direct gaps over 1.2 eV, it missed the refractive index measured below the gap by 3% on average."}, "notes": ["Spin–orbit coupling, which is left out, splits a partly filled f shell, and may change the gap and this spectrum markedly.", "The onsets share the error of HSE06's gap. We have no test on such magnets, and in our tests on 44 magnetic insulators of 3d metals HSE06 missed the measured gap by 0.7 eV on average.", "The remaining notes are on the crystal's structure and ground state.", "r²SCAN leaves the 4f electron of trivalent Ce at the Fermi level, which can make an insulator a metal. A partly filled 4f shell has several states in r²SCAN, and a calculation can end in one that is up to 0.1 eV per atom above the lowest.", "r²SCAN+rVV10 can choose the wrong magnetic order, or give one to a crystal that really has none."], "caution": "Some of these results are doubtful; see the notes after them.", "structure": {"cell": {"a": 9.058, "b": 16.939, "c": 9.397, "beta": 91.15}, "sites": [["K", "4e", 0.1151, 0.2102, 0.3684], ["K", "4e", 0.2293, 0.026, 0.9827], ["K", "4e", 0.3834, 0.7034, 0.6277], ["Ce", "4e", 0.2763, 0.5137, 0.0323], ["P", "4e", 0.0242, 0.6002, 0.775], ["P", "4e", 0.4906, 0.1051, 0.2508], ["S", "4e", 0.04, 0.02, 0.3146], ["S", "4e", 0.0648, 0.6282, 0.5719], ["S", "4e", 0.165, 0.6589, 0.9105], ["S", "4e", 0.1886, 0.1301, 0.6787], ["S", "4e", 0.2901, 0.622, 0.2805], ["S", "4e", 0.3665, 0.1749, 0.1253], ["S", "4e", 0.454, 0.5154, 0.7448], ["S", "4e", 0.4573, 0.1284, 0.463]], "relaxed_in": "r²SCAN+rVV10", "starting_structure": "a measured one from the Crystallography Open Database"}, "values": {"refractive_index_at_long_wavelengths": 1.94, "electronic_permittivity": 3.78, "refractive_index_at_589_nm": 1.98, "refractive_index_at_589_nm_by_polarisation": {"along b": 1.97, "at 14° from c": 1.99, "at 13° from a": 1.99}, "birefringence_at_long_wavelengths": 0.018, "birefringence_at_589_nm": 0.022, "abbe_number": 34, "onset_of_direct_absorption_at_1_per_μm_eV": 4.22, "onset_above_band_gap_eV": 0.77, "onset_of_direct_absorption_at_10_per_μm_eV": 5.67, "direct_absorption_at_589_nm_per_μm": 0, "efficiency_of_an_ideal_solar_cell_0.5_μm_thick_by_direct_absorption_percent": 0.2}, "ground_state": {"method": "r²SCAN+rVV10", "program": "dft", "energy_above_hull_meV_per_atom": 0, "magnetic_order": "ferromagnetic", "kind_of_order_is_decided_in_this_method": false}, "notes_on_the_results": {"notes": ["Every transition is moved up by 2.52 eV, which makes the least direct gap 3.45 eV, as in HSE06. That is also its band gap.", "The transition across r²SCAN+rVV10's least direct gap, at Γ, is forbidden or nearly so: its Kane energy 2|p|²/m is under 0.01 eV. The first transition at that point whose mean Kane energy is 1 eV or more lies 2.83 eV higher.", "Direct absorption that is under 1 per μm, but can still matter in a thick piece, begins at the least direct gap of 3.45 eV.", "Some polarisation reaches 1 per μm at 3.56 eV, but from 3.57 to 4.18 eV none does, and only at 4.77 eV do they all. The first polarisation lies along b and the last along b, 0° apart. In between, the strongest absorption falls back to 0.00 per μm, at 3.78 eV.", "Up to 10 eV, the mean ε₂, smoothed by 0.1 eV, has a peak of 0.45 at 5.1 eV.", "The shift exceeds the gap that it corrects, so the strength of the absorption near the edge is uncertain. Where that absorption is strong, the index is uncertain too, even at long wavelengths. In a magnet one shift for all transitions is crude, and those within an ion's own shell, which colour many such crystals, are missing. r²SCAN+rVV10 misplaces the f levels of Ce, so the transitions from or to them are unreliable.", "A weaker band lies below the main absorption, and the onset at 1 per μm may be either's.", "The remaining notes are on the crystal's structure and ground state.", "The magnetic order is undecided, since the lowest states are too close to rank with confidence.", "Beside the open 4f shell of trivalent Ce, the gap in r²SCAN+rVV10 usually opens at the 4f levels, and one of this size was typically a third of HSE06's in our tests."]}, "run_times": {"this_property": ["HSE06 single point with band energies, with its SCF unconverged (56 atoms, 4 k-points, bands at 7 k-points, spin-polarised): 6.5 min on 32 vCPUs (AMD EPYC).", "HSE06 single point with band energies (56 atoms, 4 k-points, bands at 7 k-points, spin-polarised): 1.9 h on 32 vCPUs (AMD EPYC).", "r²SCAN+rVV10 single point with independent-particle optics, 2 runs (56 atoms, 36 k-points, spin-polarised): 22 min (1 k-point for the optics, 131 empty bands) and 87 min (307 empty bands, k·p interpolation between the k-points) on 32 vCPUs (AMD EPYC).", "r²SCAN+rVV10 single point with independent-particle optics, with its SCF unconverged, 2 runs (56 atoms, 36 k-points, 1 k-point for the optics, 131 empty bands, spin-polarised): 29 to 33 min each on 16 vCPUs (AMD EPYC).", "Together these used 138 vCPU-hours."]}}